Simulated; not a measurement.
{"property": "formation energy and charge levels of a defect in a 2D semiconductor or insulator", "host": "monolayer HfS₂ (1T)", "formula": "HfS2", "defect": "a vacancy on a site of S", "symbol": "v_S", "series": ["Atoms on a site of S, in monolayer HfS₂, with what is put in changing", "Monolayers with a vacancy on the site of an anion, with the host changing"], "method": "Plane-wave PAW DFT in our DFT code, on a free-standing monolayer that repeats only in its plane, with no symmetry and no vibrations. r²SCAN+rVV10 made 61 rough relaxations in a cell of 36 sites at one k-point, from different sites, remade bonds, random moves and net spins, and from the lowest neutral shapes among 120 relaxations in the learned potential PET-MAD and in another. r²SCAN+rVV10 relaxed the lowest few at each charge in the main cell of 108 sites at Γ, and HSE06, which has no dispersion here, relaxed the lowest few of those, and each charge's shape at the next. r²SCAN+rVV10 also tried HSE06's lowest. rev-vdW-DF2 relaxed only r²SCAN+rVV10's lowest, or failing that HSE06's. Each of these three functionals has its own lattice, which is held. Forces were brought under 0.025 eV/Å. The charges from −2 to +2 were tried. The screened hybrid is a single point on HSE06's structure. It is r²SCAN with a share of exact exchange that follows the sheet's calculated screening, from 10% at short range to 100% at long range. Spin–orbit coupling is only in the values that name it, which are single points with any moment along the normal. Each listed charge's lowest state in the main cell was tested by our DFT code's search for lower electronic states. A charged cell is corrected to a lone defect by our own form of the dielectric-slab correction (after Komsa and others, Phys. Rev. X 4, 031044), with r²SCAN+rVV10's static polarisabilities and the far atoms' potentials.", "lab_check_and_known_error": "This kind missed its lab check for levels, sites and ionisation energies, and passed it for the type of doping. The levels were measured by tunnelling in Mo and W dichalcogenides on substrates, while these sheets are free, and are themselves uncertain by 0.1 to 0.35 eV. With spin–orbit shifts added, HSE06's one-electron levels missed 21 measured depths by 0.30 eV on average (14% of the gap, against a mark of 10%), mostly by being shallower, and ordered 87% of clearly different pairs rightly. Its charge transition levels missed 12 by 0.29 eV (15%), the screened hybrid's by 0.27 (14%), and both ordered only 55% rightly. HSE06 had the measured type of doping in 24 of 26 cases, and the site, shape or spin in 10 of 14, some of them measured on thicker crystals, and two hosts' ionisation energies missed by 3% on average. Before doubtful measurements were set aside those were 25 of 29, 10 of 15 and, for three hosts, 6%. No formation energy was checked against a measurement. In r²SCAN+rVV10, and mostly in Mo and W dichalcogenides, a cell about twice as large moved formation energies and levels by 0.02 eV on average (under 1% of the mean energy or gap), though a shallow carrier's can move by 0.2. In that functional VASP repeated 49 formation energies to 0.02 eV on average (0.7% of their mean size), and 99 levels to under 0.01 eV (0.3% of the gap). In 59 cases from across this kind, a search with three times the starts found an HSE06 state that was over 0.1 eV lower (4% of a typical gap) at 10 of 195 charges, by up to 0.85 eV, though at none in a Mo or W dichalcogenide.", "definitions": "A defect counts as named while its guests stay near their sites and no other atom leaves its own by most of a bond. Other defects of the same atoms, such as swaps, weren't searched in full. Charge transition levels are thermodynamic, between the lowest shapes and spins found at each charge, and include the weakly screened energy of charging a sheet in vacuum. Of the band gaps, only the screened hybrid's and G₀W₀'s have that energy too, so a level just beyond another method's edge (a negative depth) can be inside a free sheet's gap. The screened hybrid's depths can be a few tenths of an eV too large, as its gap is mostly wider than G₀W₀'s and lacks spin–orbit coupling. A substrate or a dielectric would narrow the gap, and make donors and acceptors shallower. A carrier spreads over the cell if its mean weight on the outer half of the atoms is over 60% of that on all. A charge that is only such a carrier isn't counted, and a method that doesn't hold a charge has no value for its levels. A defect that is positive at mid-gap acts as a donor, and one that is negative as an acceptor, while a neutral one may still be a deep trap. There two charges are given where a level lies within 0.1 eV, and a neutral defect's spread carrier counts as given up. The screening length is 2π times the in-plane polarisability. One-electron levels are Kohn–Sham eigenvalues above that method's valence band, aligned by the far atoms with no charge correction. They're among the ten bands on either side of the last filled one, less those that spread over the cell. Without spin or spin–orbit coupling each holds two electrons. HSE06's solid reservoirs have r²SCAN+rVV10's cells, which are scaled to its own minimum unless they hold layers, chains or molecules. In a limit that is rich in one of the host's elements, the monolayer sets the other's, and no further compound is considered. A method in which the monolayer is unstable against its elements has no such limits. Heights count from the bent sheet, and nearest atoms are in Å from the defect's middle, with z along the normal. Moments are Hirshfeld's. A small v is a vacancy.", "notes": ["v_S(0) has a spin that may depend on the cell and its k-point, since carriers spread over the cell.", "At the charge -1, r²SCAN+rVV10 didn't hold a further electron at the defect.", "At the charge -2, r²SCAN+rVV10 didn't hold a further electron at the defect."], "host_values": {"lattice_constants_Å": {"HSE06": [3.649], "r²SCAN+rVV10": [3.633], "rev-vdW-DF2": [3.629]}, "bonds_in_HSE06_Å": {"Hf–S": [2.55]}, "band_gap_eV": {"HSE06": 2.18, "screened hybrid": 3.05, "r²SCAN+rVV10": 1.63, "rev-vdW-DF2": 1.22, "r²SCAN+rVV10 with spin–orbit coupling": 1.56, "G₀W₀ from r²SCAN, on HSE06's structure": 3.04}, "valence_band_from_the_vacuum_eV": {"HSE06": -7.06, "screened hybrid": -7.5, "r²SCAN+rVV10": -6.71, "rev-vdW-DF2": -6.52, "r²SCAN+rVV10 with spin–orbit coupling": -6.64}, "static_screening_length_in_r²SCAN+rVV10_Å": 101.8, "carriers_trapped_by_the_perfect_sheet": {"about": "In the same cells and methods, the sheet with no defect was searched for a pair of holes or of electrons that traps itself, from joined atoms and broken bonds, and in HSE06 for a single carrier, from a few distortions. A positive depth means that they are lower trapped than in the band, and a negative one that the state is metastable. No barrier to trapping was calculated, and none of this was checked against a measurement.", "states": [{"carriers": "two holes", "structure_in_HSE06": "Of the host's atoms, these have drawn together: S–S from 3.65 to 2.09 Å. Of the host's atoms, these have drawn apart: Hf–S from 2.55 to 3.66 Å (×2). The sheet bends by 0.2 Å across the cell.", "transition": "(+2/0)", "above_the_valence_band_eV": {"HSE06": -0.27, "screened hybrid": 0.06, "r²SCAN+rVV10": -0.7}}]}, "formation_energy_eV_per_formula_unit": {"HSE06": -5.32, "r²SCAN+rVV10": -5.21, "rev-vdW-DF2": -4.72}}, "formation_energy_when_neutral_eV": {"caution": "Some of these results are doubtful; see the notes after them.", "from α-S": {"HSE06": 4.03, "r²SCAN+rVV10": 3.91, "rev-vdW-DF2": 3.3}, "Hf-rich": {"HSE06": 1.37, "r²SCAN+rVV10": 1.3, "rev-vdW-DF2": 0.94}, "S-rich": {"HSE06": 4.03, "r²SCAN+rVV10": 3.91, "rev-vdW-DF2": 3.3}, "notes_on_the_results": {"caution": ["A carrier spreads over the cell, so this value depends on the cell's size. In r²SCAN+rVV10 it moves by +0.26 eV from Γ to the zone's boundary."]}}, "charge_with_the_Fermi_level_at_mid_gap": {"HSE06": "+2", "screened hybrid": "+2", "r²SCAN+rVV10": "+2", "rev-vdW-DF2": "+2 or +1"}, "charges_stable_within_the_gap": {"HSE06": [2, 1, 0], "screened hybrid": [2, 1, 0]}, "charge_transition_levels": [{"transition": "(+2/+1)", "caution": "Some of these results are doubtful; see the notes after them.", "from_the_vacuum_eV": {"HSE06": -5.51, "screened hybrid": -5.48, "r²SCAN+rVV10": -5.68, "rev-vdW-DF2": -5.88, "r²SCAN+rVV10 with spin–orbit coupling": -5.68}, "above_the_valence_band_eV": {"HSE06": 1.54, "screened hybrid": 2.01, "r²SCAN+rVV10": 1.03, "rev-vdW-DF2": 0.64, "r²SCAN+rVV10 with spin–orbit coupling": 0.96}, "below_the_conduction_band_eV": {"HSE06": 0.64, "screened hybrid": 1.04, "r²SCAN+rVV10": 0.6, "rev-vdW-DF2": 0.59, "r²SCAN+rVV10 with spin–orbit coupling": 0.6}, "notes_on_the_results": {"caution": ["A carrier spreads over the cell, so this is a shallow, band-like level whose depth is mostly set by the cell's size, above all in the screened hybrid. In r²SCAN+rVV10 it moves by +0.09 eV from Γ to the zone's boundary."]}}, {"transition": "(+1/0)", "caution": "Some of these results are doubtful; see the notes after them.", "from_the_vacuum_eV": {"HSE06": -5.15, "screened hybrid": -5.12, "r²SCAN+rVV10": -5.31, "rev-vdW-DF2": -5.53, "r²SCAN+rVV10 with spin–orbit coupling": -5.31}, "above_the_valence_band_eV": {"HSE06": 1.91, "screened hybrid": 2.37, "r²SCAN+rVV10": 1.39, "rev-vdW-DF2": 0.99, "r²SCAN+rVV10 with spin–orbit coupling": 1.33}, "below_the_conduction_band_eV": {"HSE06": 0.27, "screened hybrid": 0.68, "r²SCAN+rVV10": 0.23, "rev-vdW-DF2": 0.23, "r²SCAN+rVV10 with spin–orbit coupling": 0.23}, "notes_on_the_results": {"caution": ["A carrier spreads over the cell, so this is a shallow, band-like level whose depth is mostly set by the cell's size, above all in the screened hybrid. In r²SCAN+rVV10 it moves by +0.08 eV from Γ to the zone's boundary."]}}], "agreement_of_the_methods": "HSE06, r²SCAN+rVV10 and rev-vdW-DF2 agree on the sign of the formation energy from the elements, and span 0.73 eV, or 18% of the largest. HSE06, screened hybrid, r²SCAN+rVV10 and rev-vdW-DF2 agree on its charge at mid-gap, though a level lies close to there. From the vacuum, the 4 functionals' (+2/+1) levels span 0.40 eV, or 18% of HSE06's gap. From the vacuum, the 4 functionals' (+1/0) levels span 0.41 eV, or 19% of HSE06's gap.", "states": [{"charge": 2, "method": "HSE06", "net_spin_μB": 0, "structure": "A site of S is empty, and around it Hf–Hf is 4.20 Å, against 3.65 Å in the perfect sheet. The sheet bends by 0.2 Å across the cell.", "one_electron_levels_in_the_gap_eV": {"HSE06": [], "r²SCAN+rVV10 with spin–orbit coupling": []}, "charge_correction_eV": 1.89, "nearest_atoms": ["Hf 0.00 -2.42 -0.45", "Hf -2.10 1.21 -0.45", "Hf 2.10 1.21 -0.45", "S -1.82 3.05 1.22", "S 1.83 3.05 1.22", "S -1.73 -3.10 1.22", "S -3.55 0.06 1.22", "S 1.73 -3.10 1.22", "S 3.55 0.06 1.22", "S -1.77 -1.02 -1.56", "S 1.77 -1.02 -1.56", "S 0.00 2.04 -1.56"]}, {"charge": 1, "method": "HSE06", "net_spin_μB": 1, "structure": "A site of S is empty, and around it Hf–Hf is 4.21 Å, against 3.65 Å in the perfect sheet. The sheet bends by 0.2 Å across the cell.", "electrons_spread_over_the_cell": 1, "one_electron_levels_in_the_gap_eV": {"HSE06": [], "r²SCAN+rVV10 with spin–orbit coupling": []}, "charge_correction_eV": 0.51, "nearest_atoms": ["Hf 0.00 -2.43 -0.44", "Hf -2.11 1.21 -0.44", "Hf 2.10 1.21 -0.45", "S 3.55 0.06 1.21", "S 1.82 3.05 1.21", "S -1.73 -3.11 1.23", "S -3.56 0.06 1.22", "S -1.83 3.05 1.21", "S 1.73 -3.11 1.22", "S -1.77 -1.03 -1.55", "S 1.76 -1.03 -1.56", "S 0.00 2.04 -1.56"], "next_states_found": [{"higher_by_eV": {"HSE06": 0.09}, "net_spin_μB": 1, "structure": "A site of S is empty, and around it Hf–Hf is 3.89 Å, against 3.65 Å in the perfect sheet. The sheet bends by 0.2 Å across the cell."}]}, {"charge": 0, "method": "HSE06", "net_spin_μB": 0, "structure": "A site of S is empty, and around it Hf–Hf is 4.21 Å, against 3.65 Å in the perfect sheet. The sheet bends by 0.2 Å across the cell.", "electrons_spread_over_the_cell": 2, "one_electron_levels_in_the_gap_eV": {"HSE06": [], "r²SCAN+rVV10 with spin–orbit coupling": []}, "nearest_atoms": ["Hf 2.11 1.22 -0.41", "Hf -2.11 1.22 -0.42", "Hf 0.00 -2.43 -0.42", "S -1.83 3.06 1.23", "S -1.73 -3.11 1.24", "S -3.56 0.06 1.24", "S 1.83 3.06 1.24", "S 1.73 -3.12 1.24", "S 3.57 0.05 1.24", "S -1.77 -1.02 -1.53", "S 1.77 -1.02 -1.53", "S 0.00 2.04 -1.53"], "next_states_found": [{"higher_by_eV": {"HSE06": 0.1}, "net_spin_μB": 2, "structure": "A site of S is empty, and around it Hf–Hf is 3.87 Å, against 3.65 Å in the perfect sheet. The sheet bends by 0.2 Å across the cell."}, {"higher_by_eV": {"HSE06": 0.22}, "net_spin_μB": 0, "structure": "A site of S is empty, and around it Hf–Hf is 3.55 Å, against 3.65 Å in the perfect sheet."}]}], "lowest_neutral_shapes_of_the_search": [{"method": "r²SCAN+rVV10, roughly, in the small cell", "above_the_lowest_eV": 0.0, "net_spin_μB": 0, "structure": "A site of S is empty, and around it Hf–Hf is 4.21 (×2) and 4.25 Å, against 3.63 Å in the perfect sheet."}, {"method": "r²SCAN+rVV10, roughly, in the small cell", "above_the_lowest_eV": 0.05, "net_spin_μB": 2, "structure": "A site of S is empty, and around it Hf–Hf is 3.84 and 3.87 (×2) Å, against 3.63 Å in the perfect sheet."}], "run_times": ["r²SCAN+rVV10 single point in our DFT code (36 atoms): 14 s on 4 vCPUs (AMD EPYC).", "r²SCAN+rVV10 rough relaxations of the search, up to eight in turn, in our DFT code, 14 runs (35 atoms): 17 to 623 s each on 4 vCPUs (AMD EPYC, Intel Xeon).", "relaxations with a learned potential, and not DFT (35 atoms): 11 s on one shared H100.", "relaxations with the learned potential PET-MAD, and not DFT (35 atoms): 114 s on 16 vCPUs (AMD EPYC).", "r²SCAN+rVV10 single point in our DFT code, 5 runs (107 to 108 atoms): 31 to 74 s each on 16 vCPUs (AMD EPYC).", "r²SCAN+rVV10 relaxation in our DFT code, 9 runs (107 atoms): 48 to 191 s each on 16 vCPUs (AMD EPYC, Intel Xeon).", "HSE06 single point in our DFT code (108 atoms): 17 s on one H200.", "HSE06 relaxation in our DFT code, 6 runs (107 atoms): 14 to 18 s each on one H200.", "HSE06 search for a lower electronic state in our DFT code, 2 runs (107 atoms): 40 to 98 s each on one H200.", "r²SCAN+rVV10 search for a lower electronic state in our DFT code, 3 runs (107 atoms): 147 to 297 s each on 16 vCPUs (AMD EPYC).", "screened hybrid single point in our DFT code (108 atoms): 38 s on one H200.", "screened hybrid single point with a search for a lower electronic state in our DFT code, 3 runs (107 atoms): 43 to 122 s each on one H200.", "rev-vdW-DF2 single point in our DFT code (108 atoms): 30 s on 16 vCPUs (AMD EPYC).", "rev-vdW-DF2 relaxation with a search for a lower electronic state in our DFT code, 3 runs (107 atoms): 46 to 109 s each on 16 vCPUs (AMD EPYC).", "r²SCAN+rVV10 spin–orbit single point in our DFT code (108 atoms): 22 s on one H100.", "r²SCAN+rVV10 spin–orbit single point with a search for a lower electronic state in our DFT code (107 atoms): 24 s on one H200.", "HSE06 search for a lower electronic state in our DFT code (107 atoms): 34 s on one H100.", "HSE06 search for a lower electronic state in our DFT code, 2 runs (107 atoms): 2,110 to 2,122 s each on 16 vCPUs (Intel Xeon).", "r²SCAN+rVV10 spin–orbit single point with a search for a lower electronic state in our DFT code, 2 runs (107 atoms): 22 to 36 s each on one H100."]}